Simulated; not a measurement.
{"formula": "Rb5BiO4F2", "space_group": "Amm2", "property": "orbital make-up of the electronic states", "method": {"name": "r²SCAN+rVV10, with Löwdin's projections of the states", "program": "our DFT code", "known_error": "In our tests on 61 crystals, our DFT code and VASP agreed within 0.05 eV on a centre and 1 point on a share nine times in ten, but another choice of orbitals often changes a share by 10 to 60% of itself, and typically moves a centre by 0.1 eV, or by 0.3 for an early metal's d and 0.7 for a metal's p."}, "notes": ["Our DFT code projects the states on free atoms' orbitals, made orthogonal by Löwdin's method, and our own script averages over energy, so counts and shares are approximate.", "A shell's centre is the mean energy of the middle 80% of its filled states, over all its element's atoms, and its marks are the means around their 10% and 90% points. Its count includes its share of the bonds, so a formally empty shell has one too.", "What a shell has below the lowest energy that is counted, as in the 2s bands of N, O and F, is left out, so its count can be short.", "Energies are from the valence-band top, and states are counted down to −12 eV, or −17 for Rb 4p and Bi 6s. A shell may have gaps between its marks, so its centre is a mean and needn't be a level. Weight in a distant band can pull a mark far out, and the centre too.", "The shares of the highest filled and the lowest empty state are means over any states that are degenerate with them. Those within 0.3 eV can differ, since a flatter band nearby can outweigh that state.", "The rest of the states lies in shells that aren't named, such as most elements' outer s, or in no orbital, as between the atoms. At the lowest empty state it is so large that the named shells are a poor description. Most metals' empty p shells aren't projected on, so their neighbours' counts and shares take in part of that weight.", "These states are calculated without spin–orbit coupling, which would split Bi 6p and Rb 4p.", "The remaining notes are on the crystal's structure and ground state.", "The gap in r²SCAN+rVV10 is typically 20 to 30% too narrow, by our tests."], "values": {"filled_shells": {"Rb 4p": {"electrons_per_atom": 6.0, "centre_eV": -8.79, "lower_mark_eV": -9.2, "upper_mark_eV": -8.5}, "Bi 6s": {"electrons_per_atom": 1.0, "centre_eV": -7.27, "lower_mark_eV": -8.1, "upper_mark_eV": -7.2}, "Bi 6p": {"electrons_per_atom": 1.3, "centre_eV": -2.34, "lower_mark_eV": -2.5, "upper_mark_eV": -2.1}, "O 2p": {"electrons_per_atom": 5.1, "centre_eV": -0.72, "lower_mark_eV": -3.0, "upper_mark_eV": -0.1}, "F 2p": {"electrons_per_atom": 5.8, "centre_eV": -1.56, "lower_mark_eV": -1.7, "upper_mark_eV": -1.4}}, "shares_within_0.3_eV_of_the_valence_band_top_percent": {"O 2p": 95, "F 2p": 1, "the rest": 4}, "shares_within_0.3_eV_of_the_conduction_band_bottom_percent": {"O 2p": 49, "Bi 6s": 18, "the rest": 33}, "shares_of_the_highest_filled_state_percent": {"O 2p": 95, "the rest": 4}, "shares_of_the_lowest_empty_state_percent": {"O 2p": 43, "Bi 6s": 14, "the rest": 42}}, "structure": {"cell": {"a": 8.152, "b": 10.212, "c": 6.613}, "sites": [["Rb", "2a", 0, 0, 0], ["Rb", "8f", 0.2558, 0.1839, 0.4906], ["Bi", "2b", 0.5, 0, -0.0059], ["O", "4c", 0.3011, 0, 0.1715], ["O", "4e", 0.5, 0.1564, 0.8106], ["F", "4d", 0, 0.2149, 0.7539]], "relaxed_in": "r²SCAN+rVV10", "starting_structure": "a calculated one from the Alexandria database"}, "ground_state": {"method": "r²SCAN+rVV10", "program": "our DFT code", "energy_above_hull_meV_per_atom": 48, "magnetic_order": "none"}, "notes_on_the_results": {"notes": ["The highest energy at which Rb 4p holds most of the states is −8.36 eV, and the next band begins 0.95 eV above that."]}, "run_times": {"this_property": ["Our DFT code, r²SCAN+rVV10 single point with density of states (12 atoms, 75 k-points, 700-point k-mesh for the density of states): 18 s on 16 vCPUs (AMD EPYC)."]}}